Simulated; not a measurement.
{"formula": "Rb2S2", "space_group": "Immm", "property": "orbital make-up of the electronic states", "method": {"name": "r²SCAN+rVV10, with Löwdin's projections of the states", "program": "our DFT code", "known_error": "In our tests on 61 crystals, our DFT code and VASP agreed within 0.05 eV on a centre and 1 point on a share nine times in ten, but another choice of orbitals often changes a share by 10 to 60% of itself, and typically moves a centre by 0.1 eV, or by 0.3 for an early metal's d and 0.7 for a metal's p."}, "notes": ["Our DFT code projects the states on free atoms' orbitals, made orthogonal by Löwdin's method, and our own script averages over energy, so counts and shares are approximate.", "A shell's centre is the mean energy of the middle 80% of its filled states, over all its element's atoms, and its marks are the means around their 10% and 90% points. Its count includes its share of the bonds, so a formally empty shell has one too.", "Energies are from the valence-band top, and states are counted down to −17 eV. A shell may have gaps between its marks, so its centre is a mean and needn't be a level. Weight in a distant band can pull a mark far out, and the centre too.", "The shares of the highest filled and the lowest empty state are means over any states that are degenerate with them. Those within 0.3 eV can differ, since a flatter band nearby can outweigh that state.", "These states are calculated without spin–orbit coupling, which would split Rb 4p.", "The remaining notes are on the crystal's structure and ground state.", "A real form can lie above another if it is made at high pressure or temperature. DFT can also misrank two forms, as r²SCAN puts rutile above anatase, and hcp Co above bcc.", "The gap in r²SCAN+rVV10 is typically 20 to 30% too narrow, by our tests."], "caution": "Some of these results are doubtful; see the notes after them.", "structure": {"cell": {"a": 4.942, "b": 6.856, "c": 8.585}, "sites": [["Rb", "4i", 0, 0, 0.2729], ["S", "4g", 0, 0.3453, 0]], "relaxed_in": "r²SCAN+rVV10", "starting_structure": "a calculated one from the Materials Project"}, "values": {"filled_shells": {"Rb 4p": {"electrons_per_atom": 6.0, "centre_eV": -10.93, "lower_mark_eV": -11.2, "upper_mark_eV": -10.7}, "S 3p": {"electrons_per_atom": 4.9, "centre_eV": -2.09, "lower_mark_eV": -5.2, "upper_mark_eV": -0.3}}, "shares_within_0.3_eV_of_the_valence_band_top_percent": {"S 3p": 95, "the rest": 5}, "shares_within_0.3_eV_of_the_conduction_band_bottom_percent": {"S 3p": 45, "the rest": 55}, "shares_of_the_highest_filled_state_percent": {"S 3p": 98, "the rest": 2}, "shares_of_the_lowest_empty_state_percent": {"S 3p": 40, "the rest": 60}}, "ground_state": {"method": "r²SCAN+rVV10", "program": "our DFT code", "energy_above_hull_meV_per_atom": 15, "magnetic_order": "none"}, "notes_on_the_results": {"notes": ["The highest energy at which Rb 4p holds most of the states is −10.70 eV, and the next band begins 0.45 eV above that.", "The rest of the states lies in shells that aren't named, such as most elements' outer s, or in no orbital, as between the atoms. At the conduction-band bottom it is so large that the named shells are a poor description. Most metals' empty p shells aren't projected on, so their neighbours' counts and shares take in part of that weight.", "The remaining notes are on the crystal's structure and ground state.", "The crystal lies 15 meV per atom above another structure of this formula, one built by analogy with a form of RbTe, in space group Pbam."]}, "run_times": {"this_property": ["Our DFT code, r²SCAN+rVV10 single point with density of states (4 atoms, 6×6×6 k-mesh, 14×14×14 k-mesh for the density of states): 11 s on 16 vCPUs (AMD EPYC)."]}}